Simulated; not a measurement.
{"formula": "Zr2Ti2Co", "space_group": "C2/m", "property": "electric field gradients and quadrupole couplings", "method": {"name": "r²SCAN", "program": "dft", "known_error": "In our tests on 74 crystals, 83 quadrupole couplings of various elements lay typically 10% from the measured ones, and within 25% four times in five, though small ones can be far off."}, "notes": ["The gradients are for atoms at rest. Vzz is the tensor's principal value of largest size. A coupling is the size of eQVzz/h, for the isotope's tabulated quadrupole moment Q (Stone, IAEA, INDC(NDS)-0833, 2021). A site's number counts its element's sites in the structure's order.", "The remaining notes are on the crystal's structure and ground state.", "r²SCAN puts the magnetic metals Cr, Fe and Co too low in energy beside many of their compounds, so one that has been made can seem unstable, most of all where that element is among its competing phases."], "caution": "Some of these results are doubtful; see the notes after them.", "values": {"sites": {"Zr1": {"Vzz_1e21_V_per_m2": -4.52, "asymmetry": 0.57, "isotope": "91Zr", "quadrupole_coupling_size_MHz": 19.2, "highest_NQR_line_MHz": 5.47}, "Zr2": {"Vzz_1e21_V_per_m2": 3.39, "asymmetry": 0.33, "isotope": "91Zr", "quadrupole_coupling_size_MHz": 14.4, "highest_NQR_line_MHz": 4.24}, "Ti1": {"Vzz_1e21_V_per_m2": 0.77, "asymmetry": 0.56, "isotope": "49Ti", "quadrupole_coupling_size_MHz": 4.59, "highest_NQR_line_MHz": 0.951}, "Ti2": {"Vzz_1e21_V_per_m2": 2.73, "asymmetry": 0.1, "isotope": "49Ti", "quadrupole_coupling_size_MHz": 16.3, "highest_NQR_line_MHz": 3.49}, "Co": {"Vzz_1e21_V_per_m2": 5.86, "asymmetry": 0.98, "isotope": "59Co", "quadrupole_coupling_size_MHz": 59.5, "highest_NQR_line_MHz": 11.4}}}, "structure": {"cell": {"a": 10.534, "b": 3.128, "c": 11.925, "beta": 111.53}, "sites": [["Zr", "4i", 0.002, 0, 0.183], ["Zr", "4i", 0.2161, 0, 0.6467], ["Ti", "4i", 0.3385, 0, 0.9511], ["Ti", "4i", 0.4575, 0, 0.5897], ["Co", "4i", 0.3004, 0, 0.1811]], "relaxed_in": "r²SCAN", "starting_structure": "a calculated one from the Alexandria database"}, "ground_state": {"method": "r²SCAN", "program": "dft", "energy_above_hull_meV_per_atom": 103, "magnetic_order": "none"}, "notes_on_the_results": {"notes": ["By Löwdin's projections, Co's d orbitals hold 7.92 electrons, and dxy + dx²−y² − (dxz + dyz)/2 − dz² is −0.02, with z along the axis of Vzz. These counts move charge from anions to cations, so they compare only between sites with like neighbours, and to about 0.03 electron. A positive imbalance makes Vzz more positive, but uneven p orbitals, which aren't counted, often outweigh it.", "At Zr1, Zr2, Ti1 and Ti2, a coarser mesh of k-points may change the gradient by up to a quarter, or by 0.04 × 10²¹ V/m² where it is small.", "Where the asymmetry is near 1, Vzz's sign and axis say little."]}, "run_times": {"this_property": ["r²SCAN single point with electric field gradients, 2 runs (10 atoms): 26 s (1,152 k-points) and 56 s (2,560 k-points) on 16 vCPUs (AMD EPYC).", "r²SCAN single point (10 atoms, 480 k-points): 21 s on 16 vCPUs (AMD EPYC).", "Together these used 27 vCPU-minutes."]}}